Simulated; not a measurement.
{"formula": "Y3Ga3Si2", "space_group": "Cmcm", "property": "optical response and colour of a metal", "method": {"name": "r²SCAN", "program": "dft", "known_error": "In our tests on 21 metals, its reflectance near 633 nm missed the measured one by 4 percentage points in the median, but by 19 to 28 in copper, TiN and AuAl₂, and in an earlier test by 38 in VN."}, "notes": ["The spectrum is that of independent particles, without local fields or spin–orbit coupling. The free electrons' damping isn't calculated, but taken as 0.1 eV. The transitions between bands are smeared by 0.1 eV, and their lifetimes, which would smooth peaks and dips, are left out.", "A reflectance is a flat surface's at normal incidence, and the colour is that of its mirror reflection in daylight. They and ε are means over polarisations. The film is free-standing and has that mean ε, and the sunlight is AM1.5G. The sphere is far smaller than the wavelength, and a value for a range is a mean over photon energy.", "The lowest plasmon is taken as the first energy at which ε₁ rises through zero with an ε₂ under 2, or under 5 if that zero is sharp. The strongest peak of energy loss can lie far higher. Over 8 eV ε₁ often grazes zero, so the plasmon can be many eV wide, and another zero could have counted. Its energy hasn't been tested against measurement."], "values": {"unscreened_plasma_energy_of_free_electrons_eV": 2.96, "least_unscreened_plasma_energy_over_polarisations_eV": 2.86, "polarisation_of_plasmon_and_onset": "none, as they are those of the mean ε", "lowest_plasmon_eV": 14.71, "interband_onset_eV": null, "reflectance_percent": {"450 nm": 50, "550 nm": 51, "633 nm": 51, "650 nm": 52}, "permittivity_at_633_nm": {"ε1": 3.8, "ε2": 20}, "interband_ε2": {"0.5 eV": 56, "0.75 eV": 41, "1 eV": 27, "1.25 eV": 21, "1.5 eV": 20, "2 eV": 20, "3 eV": 14, "5 eV": 9.7}, "colour_CIELAB": {"L*": 76, "a*": 0, "b*": 1, "C*": 1}, "sunlight_absorbed_by_an_opaque_piece_percent": 47, "daylight_through_a_10_nm_film_percent": 23, "width_of_hyperbolic_range_eV": 0.0, "absorption_of_a_small_sphere_in_water_um2_per_um3": {"400 to 700 nm": 14, "700 to 1350 nm": 5.7}, "mean_interband_ε2_from_800_to_2500_nm": 31}, "structure": {"cell": {"a": 4.03, "b": 10.872, "c": 15.213}, "sites": [["Y", "4c", 0, 0.0696, 0.25], ["Y", "8f", 0, 0.3568, 0.0924], ["Ga", "4c", 0, 0.8009, 0.25], ["Ga", "8f", 0, 0.0736, 0.0567], ["Si", "8f", 0, 0.348, 0.6212]], "relaxed_in": "r²SCAN", "starting_structure": "a calculated one from the Alexandria database"}, "ground_state": {"method": "r²SCAN", "program": "dft", "energy_above_hull_meV_per_atom": 60, "magnetic_order": "none"}, "notes_on_the_results": {"notes": ["The free electrons' plasma energy is 2.96 eV (2.9 along a, 2.9 along b and 3.2 along c). The mean ε₁ first rises through zero at 1.09 eV, but with an ε₂ of 24 that is too damped to count as a plasmon. The lowest zero that is sharp, or has little loss, is the plasmon at 14.71 eV.", "The mean ε₂ of the transitions between bands is already over 1 at 0.3 eV, the lowest energy that is looked at, so no onset is given. A clear window, in which it stays under 1 just above the plasmon, is looked for only where the plasmon lies under 5 eV.", "At 633 nm, depending on the polarisation, it reflects 52% along a, 49% along b and 53% along c, a contrast of 4 points.", "The absorption of a small sphere of it in water has no strong, clear peak between 0.5 and 5 eV, but rises to 55 μm² per μm³ by 5 eV. The sphere's plasmon needs ε₁ near −3.5 and a small ε₂.", "From 2.60 eV to 3.66 eV, ε₁ is negative for one polarisation and positive for another, and that is the widest of several such stretches. But to count as hyperbolic it has to be larger in size than ε₂ in both, and no such range is 0.05 eV wide. Within that stretch it comes nearest at 2.78 eV, where ε is 1.7 + 15i along a, 2.1 + 16i along b and −2.3 + 17i along c."]}, "run_times": {"this_property": ["r²SCAN single point with independent-particle optics (16 atoms, 192 k-points, 207 bands, k·p interpolation between the k-points): 41 s on 16 vCPUs (AMD EPYC)."]}}